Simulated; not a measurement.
{"formula": "ZnAs", "space_group": "Pbca", "property": "point defect", "of": {"defect": "P on As's site"}, "method": {"name": "HSE06 supercell at one k-point, with the atoms held where r²SCAN left them after a search in PBEsol, and corrected for its size", "program": "VASP 6.6.1, with our DFT code for the band gap and the permittivities, and pydefect 0.10.1 for the correction"}, "notes": ["Charges from +2 to −2 were calculated, in a supercell of 64 atoms whose images lie 11.4 Å apart. There, at one mean-value k-point, away from Γ, VASP relaxed 15 defect structures with PBEsol, and then, with r²SCAN, the best at each charge that the defect held. A relaxation stops, often at its first step in the second functional, once it is predicted to gain under 4 meV more in the first or 8 meV in the second, and that gain is counted. One that runs out of steps may have up to 50 meV left. The size correction (after Kumagai and Oba) uses a static permittivity of 21 to 25 by axis.", "VASP then ran HSE06 on one of the defect's structures and on the perfect cell, with the atoms held. Those are the states that were stable in r²SCAN or might become so, and the hybrid hasn't tested any other charge. The valence-band top is the perfect cell's highest level, moved by r²SCAN's step from its k-point to the true top, and the gap of 0.9 eV is HSE06's by our DFT code.", "An electron that might trap itself beside it wasn't sought. Only the nearest neighbours are listed, so longer bonds may be left out."], "values": {"host_band_gap_eV": 0.9, "stable_charges": [0], "transition_levels": []}, "structure": {"cell": {"a": 5.676, "b": 7.24, "c": 7.563}, "sites": [["Zn", "8c", 0.0361, 0.1149, 0.1333], ["As", "8c", 0.1367, 0.5738, 0.8991]], "relaxed_in": "r²SCAN", "starting_structure": "a measured one from the Crystallography Open Database"}, "ground_state": {"method": "r²SCAN", "program": "our DFT code", "energy_above_hull_meV_per_atom": 23, "magnetic_order": "none"}, "notes_on_the_results": {"notes": ["The defect is neutral at every Fermi level, with no level found in the gap. No positive state was found to be stable in the gap. No negative state was found to be stable in the gap.", "Counting from the valence-band top, the study from r²SCAN's energies, in the same gap, has no level in the gap.", "At a charge of 0, it has 1 As at 2.33 Å and 4 Zn at 2.39 to 2.60 Å, where As had 1 As at 2.43 Å and 4 Zn at 2.47 to 2.66 Å.", "The remaining notes are on the crystal's structure and ground state.", "At its size, the gap in r²SCAN is typically 20 to 40% too narrow, by our tests, and can be under half the real one."], "on_the_method": {"known_error": "This sort of defect wasn't checked systematically, but donors' levels deeper than 0.1 eV were 0.3 eV from measured ones on average, and anion vacancies' 0.5 eV."}}, "run_times": {"this_property": ["Our DFT code, r²SCAN single point (16 atoms, 36 k-points): 6 s on 4 vCPUs (Intel Xeon 6975P-C).", "Our DFT code, HSE06 single point with band energies (16 atoms, 54 k-points, bands at 7 k-points): 4.7 min on 16 vCPUs (AMD EPYC).", "Our DFT code, r²SCAN single point with band energies (16 atoms, 64 k-points, bands at 4 k-points): 10 s on 4 vCPUs (Intel Xeon 6975P-C).", "Our DFT code, r²SCAN DFPT Γ-point phonons, permittivity and Born charges with their ground state (16 atoms, 72 k-points, 336-point k-mesh for the density and further k-points of its own for the field's response): 9 s on one H100 GPU.", "pydefect, finite-size charge corrections, 12 runs: 2 to 3 s each on 4 vCPUs (AMD EPYC), summing to 32 s.", "Its runs, timed or not, include those on the perfect crystal, and the semilocal search for the defect's structures."]}}